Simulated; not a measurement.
{"material": "amorphous SiO₂/largely crystalline HfO₂ with an oxide layer of 75% Li and 25% Ba", "family": "dipole layers between amorphous silica and largely crystalline hafnia", "design": {"dopant": "Li", "codopant": "Ba", "share": 25}, "added_cations_1e14_per_cm2": {"Ba": 1.81, "Li": 5.44}, "method": "Learned potentials made this structure. NEP89 quenched the two films, and PET-MAD relaxed them, and then, with every mass set to 25 u, melted the middle of the stack at 5000 K, held it at 3200 K for 4.5 ps, cooled it to 1400 K in 9 ps and then to 100 K, and relaxed it. r²SCAN at 500 eV (PAW, Γ point, dipole correction) then relaxed it for up to 12 steps, towards 0.12 eV/Å. Atoms tagged 0 stayed where the potentials put them, and those tagged 2 moved as one body. The undoped stacks' and crystalline oxides' values were calculated beforehand in the DFT code, with the same PAW files. A threshold shift is the vacuum step of a blank, which is the same stack with a layer of HfO₂, less this stack's.", "check_against_measurements": "This method missed its check: for six elements, differences between mean shifts were 0.32 V off, where 0.25 was allowed and predicting no change gives 0.44. That supports a large change's direction, and not its size. The other quantities are unchecked. No measured shift was compared for Ba. No measured shift was compared for Li.", "limits": "There is no silicon channel, gate metal or fixed charge, and the layer was put at the interface by hand. The potentials have no explicit long-range electrostatics. PET-MAD's energies favour large dipoles more than r²SCAN's do, so it probably exaggerates differences between layers. The slab's free faces can set its gap. The melt's height is fixed by an assumed volume for each oxide, which the added thickness mostly repeats.", "note": "This is one small glass. Its step scatters from glass to glass by 0.6 to 1.2 V, depending on the layer, so only the mean of many is a prediction. A state's shares are as the DFT code divides it among the atoms, and another division would give other shares.", "zero_of_the_shifts": "The blank only adds HfO₂ to HfO₂, which should shift nothing, yet its vacuum step lies 0.26 ± 0.05 V from that of the stack with no layer, for an unknown cause. So the zero of these shifts is unsure by about that much, and those from the blank were mostly more negative than the measured ones.", "threshold_shift_of_all_cells_V": {"mean": -1.077, "standard_error": 0.077, "cells": 126, "mean_from_the_stack_with_no_layer": -0.805}, "r2SCAN": {"vacuum_step_hafnia_less_silica_eV": -1.422, "slab_gap_eV": 4.326, "highest_filled_state_shares": {"O": 0.94, "Si": 0.03, "Hf": 0.0, "Ba": 0.0, "Li": 0.02}, "lowest_empty_state_shares": {"O": 0.39, "Si": 0.0, "Hf": 0.6, "Ba": 0.0, "Li": 0.0}, "threshold_shift_V": -0.577, "largest_force_left_eV_per_angstrom": 0.098, "dopants": {"Ba": {"effective_coordination_number": 5.03, "oxygen_bond_angstrom": 2.697, "share_of_its_oxygens_on_Si": 0.6, "share_of_its_oxygens_on_Hf": 0.8}, "Li": {"effective_coordination_number": 3.1, "oxygen_bond_angstrom": 1.964, "share_of_its_oxygens_on_Si": 0.37, "share_of_its_oxygens_on_Hf": 0.84}}, "Si_O_Si_bridges": 41, "oxygens_on_one_Si": 14, "O_O_bonds": 0}, "HSE06_on_that_structure": {"vacuum_step_hafnia_less_silica_eV": -1.569, "slab_gap_eV": 5.39}, "structure_from_the_learned_potentials": {"cell_angstrom": [10.5, 10.5, 28.0], "elements": "O O O O Si O O Si O O O Si O O Si O O Si O O O O O O O O O O Si O Si O Si O O Si O Si O O O O Si O Si O O Si O O Si Si Si O O Si O O O O O Si Si O Si Si O Si Si Si O O O O O O O O O O O Hf Hf O Hf Hf O O O O O O O O O O O O O Hf O Hf O Hf O O O Hf O O O O Hf O O O O O Hf O Hf O Hf Hf Hf Hf Hf Hf Hf Hf O O O Hf Hf O O Hf O O O Hf O Hf Ba Li Li O Li O O Ba Li Li O Li O", "tags": "1011110101001111001100110100100110001000100101010101011100000001010010011121111122212121112221212222221212111222111122121121111121221222222211121111111111111", "positions_angstrom": [[1.411, 1.971, 9.998], [8.316, 8.392, 5.533], [4.246, 5.652, 12.29], [2.851, 1.266, 12.307], [2.737, 2.128, 10.962], [10.226, 3.276, 12.467], [6.318, 6.711, 5.354], [6.162, 5.212, 15.385], [1.421, 1.264, 5.608], [6.314, 1.096, 10.356], [6.534, 1.057, 6.033], [5.37, 5.598, 6.046], [4.253, 9.857, 10.355], [4.292, 5.087, 9.655], [8.69, 7.562, 10.944], [9.579, 0.94, 11.078], [9.181, 1.003, 5.674], [1.27, 0.757, 8.905], [5.749, 1.362, 12.91], [7.833, 2.71, 11.846], [0.269, 9.429, 5.809], [5.67, 9.144, 5.841], [5.531, 8.692, 13.74], [3.42, 7.493, 9.219], [2.613, 5.385, 7.649], [5.52, 6.727, 15.126], [7.86, 4.992, 8.21], [8.038, 2.604, 7.391], [4.246, 4.506, 11.161], [3.978, 0.631, 5.809], [2.709, 4.539, 6.265], [9.283, 6.262, 10.117], [3.972, 8.27, 10.553], [3.137, 3.019, 6.562], [5.168, 0.045, 8.106], [8.206, 8.943, 8.433], [0.944, 10.0, 9.919], [0.126, 0.5, 6.192], [1.202, 4.577, 5.673], [2.591, 0.856, 7.978], [2.828, 3.716, 11.362], [9.595, 8.329, 7.855], [6.825, 8.054, 6.116], [5.373, 7.707, 11.1], [2.78, 1.459, 6.477], [3.956, 1.854, 9.898], [8.992, 4.563, 5.871], [5.995, 8.314, 15.278], [10.44, 6.802, 5.88], [5.516, 3.538, 11.337], [10.389, 5.257, 6.353], [0.014, 10.086, 11.297], [3.793, 6.082, 8.49], [7.722, 6.961, 12.086], [9.401, 3.58, 9.939], [6.308, 2.153, 11.656], [3.939, 5.173, 5.377], [8.042, 10.459, 7.868], [7.034, 8.044, 7.744], [0.086, 0.824, 7.804], [4.993, 6.322, 7.447], [9.786, 8.22, 6.239], [7.77, 4.099, 6.861], [7.985, 8.694, 9.993], [9.235, 4.966, 9.08], [4.944, 0.603, 9.611], [6.305, 4.276, 6.202], [5.329, 0.082, 6.483], [9.386, 2.601, 11.288], [7.97, 1.132, 6.756], [10.423, 5.112, 7.988], [2.858, 8.274, 11.724], [4.917, 1.686, 16.999], [9.918, 3.546, 19.017], [5.802, 7.037, 22.592], [9.736, 6.406, 14.311], [4.688, 3.574, 18.952], [7.238, 3.84, 18.669], [7.668, 1.998, 17.006], [2.163, 9.306, 17.447], [8.564, 1.785, 20.829], [1.844, 8.782, 22.218], [4.43, 0.034, 21.119], [3.253, 0.157, 14.895], [9.678, 3.536, 21.118], [5.904, 5.414, 18.542], [5.842, 5.28, 20.636], [2.0, 8.158, 14.254], [7.154, 10.471, 18.58], [6.417, 4.874, 13.831], [8.243, 7.032, 22.644], [2.992, 0.033, 22.642], [3.315, 5.284, 20.83], [3.083, 3.218, 15.195], [0.551, 7.035, 22.59], [9.84, 7.04, 19.079], [5.802, 3.533, 22.593], [0.594, 8.782, 20.633], [2.992, 3.533, 22.646], [1.843, 5.283, 22.218], [8.243, 0.033, 22.642], [7.096, 8.782, 22.219], [9.91, 8.529, 11.494], [1.844, 1.781, 22.218], [10.167, 8.363, 16.671], [0.592, 5.284, 20.632], [10.217, 2.274, 16.781], [9.015, 6.876, 15.956], [4.676, 7.059, 19.027], [3.315, 1.784, 20.829], [8.566, 8.782, 20.829], [8.563, 5.284, 20.828], [5.84, 6.78, 12.796], [7.629, 5.11, 16.107], [5.178, 4.684, 16.6], [2.415, 1.496, 17.49], [8.243, 3.535, 22.645], [5.842, 1.775, 20.636], [2.602, 9.636, 13.234], [0.592, 1.774, 20.634], [3.547, 3.258, 17.051], [10.246, 0.117, 18.826], [7.095, 1.781, 22.22], [6.112, 8.789, 18.553], [3.648, 10.495, 16.887], [0.711, 5.459, 18.568], [0.728, 1.965, 18.439], [8.732, 3.657, 17.298], [4.429, 3.534, 21.122], [6.291, 1.88, 18.441], [2.992, 7.033, 22.643], [5.843, 8.781, 20.635], [1.91, 3.873, 18.141], [9.68, 0.034, 21.117], [7.095, 5.283, 22.22], [3.315, 8.783, 20.829], [0.552, 3.535, 22.588], [4.43, 7.035, 21.119], [5.802, 0.034, 22.591], [0.551, 0.034, 22.59], [10.023, 5.301, 16.958], [0.476, 8.65, 18.448], [7.037, 7.025, 18.072], [9.68, 7.034, 21.117], [1.211, 6.265, 12.781], [4.164, 1.819, 13.923], [5.994, 10.087, 12.566], [5.249, 9.028, 16.544], [8.116, 4.28, 13.084], [4.496, 10.153, 18.865], [7.57, 8.283, 15.474], [0.98, 2.116, 14.396], [8.682, 0.42, 17.486], [3.221, 8.177, 18.69], [0.762, 10.271, 12.719], [1.383, 8.437, 15.874], [1.823, 7.029, 18.449]]}, "structure_after_r2SCAN": {"cell_angstrom": [10.5, 10.5, 28.0], "elements": "O O O O Si O O Si O O O Si O O Si O O Si O O O O O O O O O O Si O Si O Si O O Si O Si O O O O Si O Si O O Si O O Si Si Si O O Si O O O O O Si Si O Si Si O Si Si Si O O O O O O O O O O O Hf Hf O Hf Hf O O O O O O O O O O O O O Hf O Hf O Hf O O O Hf O O O O Hf O O O O O Hf O Hf O Hf Hf Hf Hf Hf Hf Hf Hf O O O Hf Hf O O Hf O O O Hf O Hf Ba Li Li O Li O O Ba Li Li O Li O", "tags": "1011110101001111001100110100100110001000100101010101011100000001010010011121111122212121112221212222221212111222111122121121111121221222222211121111111111111", "positions_angstrom": [[1.472, 1.995, 9.963], [8.316, 8.392, 5.533], [4.266, 5.572, 12.316], [2.88, 1.071, 12.191], [2.813, 2.022, 10.918], [10.372, 3.423, 12.374], [6.318, 6.711, 5.354], [6.396, 5.149, 15.126], [1.421, 1.264, 5.608], [6.506, 1.247, 10.192], [6.534, 1.057, 6.033], [5.37, 5.598, 6.046], [4.766, 9.765, 10.457], [4.154, 5.078, 9.681], [8.768, 7.572, 10.906], [9.73, 0.984, 11.164], [9.181, 1.003, 5.674], [1.27, 0.757, 8.905], [5.818, 1.381, 12.716], [7.961, 2.734, 11.842], [0.269, 9.429, 5.809], [5.67, 9.144, 5.841], [5.774, 8.628, 13.488], [3.49, 7.565, 9.115], [2.613, 5.385, 7.649], [5.782, 6.685, 14.926], [7.86, 4.992, 8.21], [8.038, 2.604, 7.391], [4.3, 4.452, 11.159], [3.978, 0.631, 5.809], [2.709, 4.539, 6.265], [9.343, 6.272, 10.078], [4.19, 8.225, 10.441], [3.137, 3.019, 6.562], [5.168, 0.045, 8.106], [8.206, 8.943, 8.433], [1.006, 10.01, 9.934], [0.126, 0.5, 6.192], [1.202, 4.577, 5.673], [2.591, 0.856, 7.978], [2.952, 3.571, 11.428], [9.595, 8.329, 7.855], [6.825, 8.054, 6.116], [5.488, 7.385, 10.855], [2.78, 1.459, 6.477], [4.035, 1.733, 9.89], [8.992, 4.563, 5.871], [6.302, 8.263, 14.994], [10.44, 6.802, 5.88], [5.664, 3.612, 11.172], [10.389, 5.257, 6.353], [0.095, 10.081, 11.325], [3.793, 6.082, 8.49], [7.854, 6.92, 12.051], [9.449, 3.577, 9.9], [6.456, 2.233, 11.549], [3.939, 5.173, 5.377], [8.042, 10.459, 7.868], [7.034, 8.044, 7.744], [0.086, 0.824, 7.804], [4.993, 6.322, 7.447], [9.786, 8.22, 6.239], [7.77, 4.099, 6.861], [8.005, 8.701, 9.997], [9.235, 4.966, 9.08], [5.138, 0.596, 9.614], [6.305, 4.276, 6.202], [5.329, 0.082, 6.483], [9.483, 2.657, 11.284], [7.97, 1.132, 6.756], [10.423, 5.112, 7.988], [3.059, 8.276, 11.585], [5.222, 1.612, 16.581], [10.246, 3.43, 18.642], [6.23, 6.938, 22.215], [9.825, 6.158, 13.997], [5.053, 3.454, 18.598], [7.586, 3.658, 18.361], [7.897, 1.891, 16.588], [2.624, 9.161, 17.302], [8.992, 1.687, 20.453], [2.272, 8.684, 21.841], [4.859, -0.065, 20.742], [3.542, -0.001, 14.677], [10.106, 3.437, 20.742], [6.338, 5.282, 18.173], [6.271, 5.182, 20.259], [2.267, 7.88, 14.12], [7.636, 10.327, 18.16], [6.654, 4.845, 13.58], [8.672, 6.933, 22.268], [3.42, -0.065, 22.266], [3.743, 5.185, 20.454], [3.326, 3.143, 14.902], [0.979, 6.937, 22.213], [10.279, 6.943, 18.705], [6.23, 3.434, 22.217], [1.022, 8.683, 20.256], [3.42, 3.434, 22.269], [2.272, 5.184, 21.841], [8.671, -0.066, 22.266], [7.524, 8.684, 21.843], [9.978, 8.535, 11.438], [2.272, 1.682, 21.842], [10.561, 8.233, 16.277], [1.02, 5.185, 20.255], [10.467, 2.074, 16.468], [9.297, 6.792, 15.684], [5.1, 6.935, 18.644], [3.743, 1.686, 20.453], [8.994, 8.684, 20.452], [8.992, 5.186, 20.451], [5.949, 6.677, 12.637], [7.824, 5.046, 15.916], [5.397, 4.618, 16.304], [2.726, 1.373, 17.155], [8.671, 3.436, 22.269], [6.27, 1.677, 20.26], [2.685, 9.469, 13.172], [1.02, 1.676, 20.257], [3.855, 3.158, 16.735], [10.611, -0.012, 18.468], [7.523, 1.683, 21.844], [6.566, 8.693, 18.203], [4.002, 10.406, 16.625], [1.009, 5.309, 18.154], [1.057, 1.852, 18.095], [9.002, 3.495, 16.951], [4.857, 3.436, 20.746], [6.573, 1.67, 18.07], [3.42, 6.934, 22.267], [6.271, 8.682, 20.259], [2.218, 3.714, 17.836], [10.109, -0.064, 20.74], [7.523, 5.184, 21.844], [3.743, 8.685, 20.452], [0.98, 3.437, 22.211], [4.858, 6.937, 20.743], [6.23, -0.064, 22.215], [0.979, -0.065, 22.213], [10.289, 5.139, 16.574], [0.831, 8.577, 18.045], [7.498, 6.939, 17.778], [10.109, 6.935, 20.74], [1.433, 6.086, 12.52], [4.338, 1.72, 13.8], [5.985, 10.101, 12.287], [5.59, 8.96, 16.281], [8.694, 4.876, 13.035], [5.056, 10.302, 18.549], [7.875, 8.213, 15.193], [1.177, 2.082, 14.136], [9.055, 0.39, 16.986], [3.557, 7.733, 18.149], [0.827, 10.138, 12.767], [2.066, 7.706, 15.869], [2.144, 6.77, 17.628]]}, "run_times": ["melt and quench of 2 cells with the learned potential PET-MAD, 64 runs (157 atoms): 1,957 to 4,808 s each on 4 vCPUs (AMD EPYC, Intel Xeon).", "r²SCAN relaxation, 126 runs (157 atoms): 85 to 944 s each on 16 vCPUs (AMD EPYC, Intel Xeon).", "HSE06 single point, 4 runs (157 atoms): 383 to 562 s each on 16 vCPUs (AMD EPYC)."]}